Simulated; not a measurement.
{"formula": "YNi2Si2", "space_group": "I4/mmm", "property": "plasma frequency and Fermi velocity", "method": {"name": "r²SCAN", "program": "The DFT code and BoltzTraP2 26.3.1", "known_error": "In our tests on 28 metals, its plasma frequencies missed the measured ones by 13% in the median and were mostly too high, most of all in the magnets Fe and FeSn, at 1.7 and 2.6 times the measured."}, "notes": ["BoltzTraP2 interpolated the bands from 264 irreducible k-points. The sums over the Fermi surface are at 300 K, without spin–orbit coupling. The plasma frequency is Drude's, unscreened. All electrons are taken to have one mean free path λ, which isn't calculated. Correlations that make electrons heavier are left out."], "structure": {"cell": {"a": 3.954, "c": 9.462}, "sites": [["Y", "2a", 0, 0, 0], ["Ni", "4d", 0, 0.5, 0.25], ["Si", "4e", 0, 0, 0.3715]], "relaxed_in": "r²SCAN", "starting_structure": "a measured one from the Crystallography Open Database"}, "values": {"plasma_frequency_eV": 5.07, "rms_fermi_velocity_1e5_m_per_s": 4.88, "resistivity_times_mean_free_path_1e-16_ohm_m2": 10.4, "lowest_plasma_frequency_eV": 4.62, "highest_plasma_frequency_eV": 5.86, "resistivity_times_mean_free_path_along_best_axis_1e-16_ohm_m2": 8.5, "resistivity_times_mean_free_path_along_worst_axis_1e-16_ohm_m2": 11.7}, "ground_state": {"method": "r²SCAN", "program": "dft", "energy_above_hull_meV_per_atom": 0, "magnetic_order": "none"}, "notes_on_the_results": {"notes": ["The plasma frequency is 4.62 eV in the ab plane and 5.86 along c, with a root mean square of 5.07.", "The resistivity times λ is 11.7 × 10⁻¹⁶ Ω m² in the ab plane and 8.50 along c, with a harmonic mean of 10.4."]}, "run_times": {"this_property": ["r²SCAN single point with band energies, 3 runs (5 atoms, 600 k-points): from 4 s (bands at 100 k-points) to 10 s (bands at 320 k-points) on 4 vCPUs (AMD EPYC), summing to 20 s.", "BoltzTraP2, band interpolation and Boltzmann transport, 2 runs (5 atoms, 4 bands): 7 s (100 irreducible k-points) and 7 s (264 irreducible k-points) on 4 vCPUs (Intel Xeon).", "Together these used 2.3 vCPU-minutes."]}}